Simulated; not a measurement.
{"formula": "TiPd2Pt9", "space_group": "P4/mmm", "property": "plasma frequency and Fermi velocity", "method": {"name": "r²SCAN", "program": "The DFT code and BoltzTraP2 26.3.1", "known_error": "In our tests on 28 metals, its plasma frequencies missed the measured ones by 13% in the median and were mostly too high, most of all in the magnets Fe and FeSn, at 1.7 and 2.6 times the measured."}, "notes": ["The sums over the Fermi surface are at 300 K, without spin–orbit coupling. The plasma frequency is Drude's, unscreened. All electrons are taken to have one mean free path λ, which isn't calculated. Correlations that make electrons heavier are left out."], "caution": "Some of these results are doubtful; see the notes after them.", "structure": {"cell": {"a": 3.921, "c": 11.803}, "sites": [["Ti", "1a", 0, 0, 0], ["Pd", "2g", 0, 0, 0.3336], ["Pt", "1c", 0.5, 0.5, 0], ["Pt", "2e", 0, 0.5, 0.5], ["Pt", "2h", 0.5, 0.5, 0.3299], ["Pt", "4i", 0, 0.5, 0.161]], "relaxed_in": "r²SCAN", "starting_structure": "a calculated one from the Alexandria database"}, "values": {"plasma_frequency_eV": 4.57, "rms_fermi_velocity_1e5_m_per_s": 3.3, "resistivity_times_mean_free_path_1e-16_ohm_m2": 8.82, "lowest_plasma_frequency_eV": 3.39, "highest_plasma_frequency_eV": 5.06, "resistivity_times_mean_free_path_along_best_axis_1e-16_ohm_m2": 7.55, "resistivity_times_mean_free_path_along_worst_axis_1e-16_ohm_m2": 13.3}, "ground_state": {"method": "r²SCAN", "program": "dft", "energy_above_hull_meV_per_atom": 17, "magnetic_order": "none"}, "notes_on_the_results": {"notes": ["The plasma frequency is 5.06 eV in the ab plane and 3.39 along c, with a root mean square of 4.57. On their own k-mesh, these sums have 1.11 states per eV and atom at the Fermi level.", "The resistivity times λ is 7.55 × 10⁻¹⁶ Ω m² in the ab plane and 13.3 along c, with a harmonic mean of 8.82.", "A check of the slopes at some points suggests that the interpolation makes the plasma frequency about 4% too low."]}, "run_times": {"this_property": ["r²SCAN single point with band energies (12 atoms, 256 k-points, bands at 56 k-points): 25 s on 4 vCPUs (AMD EPYC).", "r²SCAN single point with band energies, 35 runs (12 atoms, 256 k-points): from 10 s (bands at 126 k-points) to 1.9 min (bands at 770 k-points) on 16 vCPUs, summing to 17 min.", "BoltzTraP2, band interpolation and Boltzmann transport, 5 runs (12 atoms, 13 bands): from 5 s (56 irreducible k-points) to 35 s (1,800 irreducible k-points) on 4 vCPUs (AMD EPYC), summing to 60 s.", "BoltzTraP2, band interpolation and Boltzmann transport, 2 runs (12 atoms, 13 bands): 2.1 min (4,800 irreducible k-points) and 15 min (13,090 irreducible k-points) on 32 vCPUs.", "Together these used 14 vCPU-hours."]}}